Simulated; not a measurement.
{"formula": "AlTa4Te8", "space_group": "F-43m", "property": "magnetic moments under pressure", "method": {"name": "r²SCAN+rVV10, from cells of slightly less and more volume with the shape and atoms relaxed, at 0 K", "program": "dft", "known_error": "In our tests of r²SCAN on three strongly magnetic metals, the net moment's fall with pressure was within 12% of the measured one in two of them, but three times too small in YFe₂, and in 29 crystals whose d ln m/d ln V was 1 or more, another meta-GGA found no magnetic order in half, and typically differed by a factor of two in the rest."}, "notes": ["The values leave out spin–orbit coupling."], "caution": "Some of these results are doubtful; see the notes after them.", "structure": {"cell": {"a": 11.148}, "sites": [["Al", "4a", 0, 0, 0], ["Ta", "16e", 0.401, 0.401, 0.401], ["Te", "16e", 0.1362, 0.1362, 0.1362], ["Te", "16e", 0.6378, 0.6378, 0.6378]], "relaxed_in": "r²SCAN+rVV10", "starting_structure": "a calculated one, made by putting other elements into a structure from the Materials Project or the Crystallography Open Database and relaxing it with the learned potential PET-OMat"}, "values": {"log_moment_slope_with_log_volume": 5.6, "hydrostatic_bulk_modulus_GPa": 69.0}, "ground_state": {"method": "r²SCAN+rVV10", "program": "dft", "energy_above_hull_meV_per_atom": 20, "magnetic_order": "ferromagnetic", "kind_of_order_is_decided_in_this_method": false}, "notes_on_the_results": {"notes": ["With 2% less and more volume (steps of 0.02 in ln V), and the shape and atoms relaxed, in the same magnetic order, the pressure changes by +1.45 and −1.31 GPa, which is a bulk modulus of 69.0 GPa.", "The integral of the spin density's size, which is 0.05 μB per atom, changes by −9.78% when squeezed and by +12.63% when stretched, so d ln m/d ln V is 5.60. The net moment changes by −0.057 and +0.073 μB per formula unit.", "A small strain leads to a lower energy, so the structure may be unstable, and these results are for it with its symmetry kept.", "The remaining notes are on the crystal's structure and ground state.", "The magnetic order is undecided, since the lowest states are too close to rank with confidence. DFT often gives a metal weak moments that the real one lacks, so this one's may not be real.", "The moments vanish in a run with spin–orbit coupling, so the magnetic order that is given may exist only without it."]}, "run_times": {"this_property": ["r²SCAN+rVV10 relaxation in a fixed cell, 3 runs (13 atoms, 7×7×7 k-mesh, spin-polarised): from 25 s (3 steps) to 42 s (4 steps) on 16 vCPUs (AMD EPYC), summing to 1.8 min."]}}